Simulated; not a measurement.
{"title": "CH₃Cl breaking its C–Cl bond, on bare NiAl(110)", "sort": "an etchant's dissociation", "process": "chemical etching, by neutral molecules or atoms in a vacuum, with no ions, light or solvent", "equation": "the surface + CH₃Cl(g) → CH₃ (on 1 Al) + Cl (on 1 Al and 2 Ni)", "notation": "A star marks an atom that is bound to the rest of the solid, a dot a dangling bond, and (g) one molecule or atom in the gas.", "surface": "bare NiAl(110).", "molecules": ["CH₃Cl, chloromethane"], "series": [{"series": "A molecule breaks one of its bonds on a bare surface (the surface: bare NiAl(110))", "what_changes": "the etchant", "here": "CH₃Cl"}, {"series": "A molecule breaks one of its bonds on a bare surface (the etchant: CH₃Cl)", "what_changes": "the surface and its site", "here": "bare NiAl(110)"}], "method": {"slab": "The slab was cut from the bulk crystal, with 4 atomic layers. The lowest 2 are held at the bulk's places. For this record DFT relaxed all but the 32 held atoms of the slab's 64 (Al₃₂Ni₃₂), in a periodic cell of 11.43 by 9.90 Å at 125° (0.92 nm²) that is 25 Å high.", "dft": "Plane-wave PAW DFT, with a cutoff of 510 eV (around which the plane waves fade out), a 3×3 mesh of k-points centred on Γ, Gaussian smearing of 0.2 eV and a dipole correction. Each gas is one molecule in a box, at the same cutoff. Structures were converged on r²SCAN+rVV10's own forces, to 0.03 eV/Å unless a doubt says otherwise, by our optimiser, in which a learned potential only chooses the next point. Each energy is then a single point with a search for lower electronic states, magnetic ones included. The values in rev-vdW-DF2 and RPBE are such single points on r²SCAN+rVV10's structures, and not those methods' own minima or saddles. RPBE has no dispersion term, so can put a state that dispersion binds, as it does a large adsorbed molecule, far too high.", "search": "Paths were searched with the potential PET-MAD (PET-MAD-S 1.6, learned from r²SCAN without spin), with D3(BJ) added. From 8 choices of reacting atoms it relaxed 103 poses with the bonds half made, tried to climb from 19 of them to saddles, and drove the bonds from 10 other starts, and found 24 paths, repeats included. The choices were of these sorts: with only Cl drawn to Al; with only Cl drawn to Ni; with Cl drawn to Al and C to Al; with Cl drawn to Ni and C to Al; with Cl drawn to Al and C to Ni; with Cl drawn to Ni and C to Ni. 7 of the lowest paths were then tried in DFT. The record gives one that runs downhill from the gas if there is one, and otherwise the lowest, preferring those without side reactions. Each saddle has a negative curvature in DFT, and was followed down on both sides. A lower path, or another reaction altogether, may exist. Any barrier between the gas and the path's start wasn't searched for in DFT. Beside those counts, a second search from 37 new starts, with another learned potential, offered DFT two further paths. The lowest product was sought from poses of the whole gas, and then by 386 relaxations in another learned potential, with the fragments set down at random sites or as in like cases' products. DFT relaxed 6 of the forms that those searches gave. The times that are listed leave out those searches' runs on the potentials.", "zero_point_terms": "They are harmonic, from the vibrations of 7 atoms at and around the reacting bonds, with all the others held.", "warnings": "The optimiser's points go through the program's interface for dynamics, which can warn of a trajectory's energy whenever the search jumps to an unrelated structure. A real change of electronic state at a given structure shows against its single point, and is then listed as a doubt."}, "known_errors": ["This sort of step hasn't been checked against measurements. Where 17 saddles from the same search were set against experiments, mostly for small molecules on silicon and metals, r²SCAN+rVV10's energy from the gas was off by 0.38 eV on average (70% of their mean size), and too low in 16. In a related check of 14 measured bonds of H, O, Cl and I atoms to metals, r²SCAN+rVV10 overbound by a mean 12% (28% in the four with a halogen), where RPBE erred by 5%.", "In a random 44 steps with a whole barrier, a harder search from another seed moved that by a mean 0.04 eV (3%), and lowered no highest saddle by over 0.05 eV, but in two it found only a barrier 0.3 or 0.5 eV (5 or 48%) higher. Of eight with a partial or stray path, it lowered one by 1.05 eV (75% of those barriers' mean). Of 11 with no barrier, it gave a saddle in one. ", "Energies are electronic ones, extrapolated to no smearing, with no zero-point, thermal or entropy terms and no spin–orbit coupling. They hold for this slab and coverage, and the slab's size wasn't varied for this case."], "reacting_bonds": {"mechanism_searched": "One C–Cl bond parts. The halves were drawn towards open atoms of the surface, but are free to end anywhere, or to part further.", "site_and_mechanism": "with Cl drawn to Al and C to Al", "bonds_to_break": ["Cl69–C65"], "pairs_that_the_search_drew_together": ["Al57–Cl69", "Al59–C65"]}, "outcome": "One saddle was found on the path. The lowest product found with no other bond of the gas parted is CH₃ (on 1 Al and 2 Ni) + Cl (on 1 Al and 1 Ni).", "values": [{"quantity": "barrier", "definition": "The energy of the saddle less that of intermediate 1.", "eV": {"r²SCAN+rVV10": 0.78, "rev-vdW-DF2": 0.81, "RPBE": 0.95}, "agreement": "The slab's 2 methods with dispersion span 0.03 eV, or 4% of r²SCAN+rVV10's value.", "zero_point_term_to_add_eV": {"r²SCAN+rVV10": -0.1}}, {"quantity": "saddle's energy from the gas", "definition": "The energy of the saddle less that of the reactants apart. It's negative where the saddle lies below the gas's level.", "eV": {"r²SCAN+rVV10": 0.43, "rev-vdW-DF2": 0.49, "RPBE": 1.07}, "agreement": "The slab's 2 methods with dispersion agree on the sign, and span 0.06 eV, or 14% of r²SCAN+rVV10's value. RPBE, without dispersion, has the same sign as r²SCAN+rVV10.", "zero_point_term_to_add_eV": {"r²SCAN+rVV10": -0.08}}, {"quantity": "reverse barrier", "definition": "The energy of the saddle less that of the path's end.", "eV": {"r²SCAN+rVV10": 1.66, "rev-vdW-DF2": 1.51, "RPBE": 1.29}, "agreement": "The slab's 2 methods with dispersion span 0.15 eV, or 9% of r²SCAN+rVV10's value.", "zero_point_term_to_add_eV": {"r²SCAN+rVV10": -0.03}}, {"quantity": "largest rise", "definition": "Each method's own largest rise from one state to a later one, between the reactants and the products, among the states that it calculated. In r²SCAN+rVV10 it's from intermediate 1 to the saddle.", "eV": {"r²SCAN+rVV10": 0.78, "rev-vdW-DF2": 0.81, "RPBE": 1.07}, "agreement": "The slab's 2 methods with dispersion span 0.03 eV, or 4% of r²SCAN+rVV10's value.", "zero_point_term_to_add_eV": {"r²SCAN+rVV10": -0.1}}, {"quantity": "adsorption energy", "definition": "The energy of intermediate 1 less that of the reactants apart. It's negative where the gas binds, before it reacts. Only places near the reacting sites were searched.", "eV": {"r²SCAN+rVV10": -0.35, "rev-vdW-DF2": -0.32, "RPBE": 0.12}, "agreement": "The slab's 2 methods with dispersion agree on the sign, and span 0.03 eV, or 9% of r²SCAN+rVV10's value. RPBE, without dispersion, has the opposite sign to r²SCAN+rVV10.", "zero_point_term_to_add_eV": {"r²SCAN+rVV10": 0.02}}, {"quantity": "reaction energy", "definition": "The energy of the path's end less that of the reactants apart. It's negative where the step releases energy. The product is the minimum in which this path ends, and may not be the lowest.", "eV": {"r²SCAN+rVV10": -1.23, "rev-vdW-DF2": -1.02, "RPBE": -0.22}, "agreement": "The slab's 2 methods with dispersion agree on the sign, and span 0.21 eV, or 17% of r²SCAN+rVV10's value. RPBE, without dispersion, has the same sign as r²SCAN+rVV10.", "zero_point_term_to_add_eV": {"r²SCAN+rVV10": -0.05}}, {"quantity": "reaction energy to the lowest product found", "definition": "The energy of the same bond's splitting, to the lowest product of a separate search over sites and conformers, which a learned potential proposed and DFT relaxed. No path to that product was calculated. This case's series take this value. In it C65 is bonded to H66, H67, H68, Al59, Ni54 and Ni56; Cl69 is bonded to Al57 and Ni51.", "eV": {"r²SCAN+rVV10": -1.44, "rev-vdW-DF2": -1.08, "RPBE": -0.2}, "agreement": "The slab's 2 methods with dispersion agree on the sign, and span 0.36 eV, or 25% of r²SCAN+rVV10's value. RPBE, without dispersion, has the same sign as r²SCAN+rVV10."}], "rate_constants": {"about": "log₁₀ of rates in s⁻¹ over one saddle at one site, by harmonic transition-state theory. Each takes its method's energies, and r²SCAN+rVV10's quantum vibrations of the atoms that the zero-point terms cover, with those under 50 cm⁻¹ raised to that. The spread is that of the methods with dispersion. It isn't the whole error, since tunnelling, other paths, anharmonic motion and the other atoms' entropy are left out. None is given where a barrier is too low for the theory, or from a molecule that the method binds by under 3kT. They haven't been checked against measurements, and aren't rates of growth or etching.", "tables": [{"of": "From the gas over the saddle. It's for a free site and an ideal gas at 1 Torr, and holds while adsorbed molecules mostly desorb again. None is given where they would mostly fill the site.", "rates": [{"celsius": 25, "log10_per_second": {"r²SCAN+rVV10": -3.8, "rev-vdW-DF2": -4.8, "RPBE": -14.7}, "spread_in_decades": 1.0}, {"celsius": 250, "log10_per_second": {"r²SCAN+rVV10": -0.7, "rev-vdW-DF2": -1.3, "RPBE": -6.9}, "spread_in_decades": 0.6}, {"celsius": 600, "log10_per_second": {"r²SCAN+rVV10": 1.2, "rev-vdW-DF2": 0.8, "RPBE": -2.5}, "spread_in_decades": 0.4}]}, {"of": "From intermediate 1 over the saddle. The molecule can desorb instead, so this doesn't rank gases by how readily they react.", "rates": [{"celsius": 25, "log10_per_second": {"r²SCAN+rVV10": 0.9, "rev-vdW-DF2": 0.5, "RPBE": null}, "spread_in_decades": 0.4}, {"celsius": 250, "log10_per_second": {"r²SCAN+rVV10": 6.1, "rev-vdW-DF2": 5.9, "RPBE": null}, "spread_in_decades": 0.2}, {"celsius": 600, "log10_per_second": {"r²SCAN+rVV10": 9.0, "rev-vdW-DF2": 8.8, "RPBE": null}, "spread_in_decades": 0.2}]}, {"of": "Backwards from the path's end over the saddle.", "rates": [{"celsius": 25, "log10_per_second": {"r²SCAN+rVV10": -14.4, "rev-vdW-DF2": -11.9, "RPBE": -8.1}, "spread_in_decades": 2.5}, {"celsius": 250, "log10_per_second": {"r²SCAN+rVV10": -2.3, "rev-vdW-DF2": -0.8, "RPBE": 1.3}, "spread_in_decades": 1.5}, {"celsius": 600, "log10_per_second": {"r²SCAN+rVV10": 4.2, "rev-vdW-DF2": 5.0, "RPBE": 6.3}, "spread_in_decades": 0.8}]}]}, "notes": ["Where two minima follow each other on the path, the saddle between them wasn't located. They can differ in conformation or in bonding."], "states": {"about": "All of these are r²SCAN+rVV10's, unless a key names another method. An atom's number is its place in the cell, and a bonded neighbour is any atom within about 1.3 times the sum of the covalent radii, which at a saddle can be a mere contact. Energies count from the surface before the step, with any arriving gas far away. An imaginary wavenumber is from DFT's curvature along a direction that the optimiser's model gave, so its size is a lower limit. Stiff vibrations are the harmonic ones above 1300 cm⁻¹, of the atoms around the reacting bonds alone. Atoms' moments are Hirshfeld's. Where a molecule has no bound empty level, its LUMO is a state of its box. The dipole is the whole cell's, and is positive where its positive end is on top.", "in_order": [{"state": "the surface before the step", "is": "a minimum", "bonded_neighbours_Å": {"Al57": "Ni54 2.48, Ni51 2.48, Ni49 2.48, Ni52 2.48, Ni38 2.56, Ni36 2.56, Al59 2.86, Al63 2.86, Al41 2.91, Al44 2.91", "Al59": "Ni51 2.48, Ni53 2.48, Ni56 2.48, Ni54 2.48, Ni40 2.56, Ni38 2.56, Al57 2.86, Al61 2.86, Al46 2.91, Al43 2.91"}, "bader_charges_e": {"Al57": 1.51, "Al59": 1.51}, "work_function_eV": 4.87, "dipole_e_Å": 0.08}, {"state": "the arriving gas", "is": "a molecule of CH₃Cl", "lengths_Å": {"Cl69–C65": 1.78}, "stiff_vibrations_per_cm": [1375, 1478, 1480, 3066, 3168, 3169], "bonded_neighbours_Å": {"C65": "H68 1.09, H67 1.09, H66 1.09, Cl69 1.78", "Cl69": "C65 1.78"}, "bader_charges_e": {"C65": 0.17, "Cl69": -0.3}, "homo_lumo_gap_eV": {"r²SCAN+rVV10": 7.02}}, {"state": "the path's start", "is": "a minimum", "energy_eV": -0.26, "lengths_Å": {"Cl69–C65": 1.79, "Al57–Cl69": 3.97, "Al59–C65": 4.0}}, {"state": "intermediate 1", "is": "a minimum", "energy_eV": -0.35, "lengths_Å": {"Cl69–C65": 1.8, "Al57–Cl69": 2.78, "Al59–C65": 4.73}, "stiff_vibrations_per_cm": [1364, 1457, 1465, 3050, 3158, 3176], "bonded_neighbours_Å": {"Al57": "Ni51 2.49, Ni54 2.49, Ni52 2.49, Ni49 2.49, Ni36 2.60, Ni38 2.60, Cl69 2.78, Al63 2.86, Al59 2.86, Al41 2.96, Al44 2.97", "Al59": "Ni53 2.48, Ni56 2.48, Ni51 2.48, Ni54 2.49, Ni38 2.55, Ni40 2.55, Al61 2.85, Al57 2.86, Al43 2.91, Al46 2.91", "C65": "H67 1.09, H66 1.09, H68 1.09, Cl69 1.80", "Cl69": "C65 1.80, Al57 2.78"}, "bader_charges_e": {"Al57": 1.64, "Al59": 1.51, "C65": 0.13, "Cl69": -0.35, "sum over the atoms from the gas": -0.04}, "work_function_eV": 4.18, "dipole_e_Å": 0.43}, {"state": "the saddle", "is": "a saddle", "energy_eV": 0.43, "lengths_Å": {"Cl69–C65": 2.32, "Al57–Cl69": 2.36, "Al59–C65": 4.09}, "imaginary_wavenumber_per_cm": 346, "stiff_vibrations_per_cm": [1412, 1417, 3099, 3266, 3276], "bonded_neighbours_Å": {"Al57": "Cl69 2.36, Ni49 2.42, Ni51 2.44, Ni36 2.53, Ni38 2.53, Ni52 2.57, Ni54 2.57, Al41 2.86, Al63 2.86, Al59 2.93, Al44 2.96", "Al59": "Ni53 2.44, Ni56 2.47, Ni51 2.49, Ni40 2.51, Ni38 2.52, Ni54 2.52, Al61 2.81, Al43 2.87, Al46 2.87, Al57 2.93", "C65": "H67 1.08, H66 1.08, H68 1.08", "Cl69": "Al57 2.36, Ni54 2.48"}, "bader_charges_e": {"Al57": 1.78, "Al59": 1.53, "C65": -0.04, "Cl69": -0.62, "sum over the atoms from the gas": -0.48}, "moments_muB": {"cell": 0.39, "Al57": 0.01, "Al59": 0.0, "C65": 0.42, "Cl69": 0.02}, "work_function_eV": 4.27, "dipole_e_Å": 0.39, "other_bonds_since_the_reactants": "Ni54–Cl69 formed"}, {"state": "the path's end", "is": "a minimum", "energy_eV": -1.23, "lengths_Å": {"Cl69–C65": 3.37, "Al57–Cl69": 2.32, "Al59–C65": 2.02}, "stiff_vibrations_per_cm": [1419, 1429, 2999, 3093, 3100], "bonded_neighbours_Å": {"Al57": "Cl69 2.32, Ni49 2.40, Ni51 2.42, Ni38 2.48, Ni36 2.49, Ni52 2.59, Ni54 2.63, Al41 2.84, Al63 2.86, Al59 2.94, Al44 2.97", "Al59": "C65 2.02, Ni53 2.51, Ni56 2.54, Ni51 2.57, Ni54 2.61, Ni38 2.63, Ni40 2.63, Al61 2.88, Al57 2.94, Al46 3.01, Al43 3.05", "C65": "H67 1.09, H68 1.09, H66 1.09, Al59 2.02", "Cl69": "Al57 2.32, Ni54 2.39, Ni52 2.45"}, "bader_charges_e": {"Al57": 1.81, "Al59": 1.9, "C65": -0.67, "Cl69": -0.72, "sum over the atoms from the gas": -1.39}, "work_function_eV": 4.79, "dipole_e_Å": 0.12, "other_bonds_since_the_reactants": "Ni52–Cl69 and Ni54–Cl69 formed"}]}, "structures": {"about": "Positions in Å of the reacting groups and the atoms that hold them, with the vacuum along +z. The minima and saddles are r²SCAN+rVV10's. The slab is periodic in its plane, so two bonded atoms may be printed a cell apart.", "the path's start": "Ni52 2.85 8.08 11.94; Ni54 5.72 8.08 11.98; Al57 4.28 6.05 12.12; Al59 7.15 6.05 12.11; C65 7.45 7.82 15.69; H66 8.08 8.10 14.85; H67 7.65 8.44 16.56; H68 7.58 6.76 15.93; Cl69 5.75 8.08 15.21", "the saddle": "Ni52 2.83 8.09 11.94; Ni54 5.72 8.08 12.00; Al57 4.27 5.97 12.13; Al59 7.19 6.03 12.08; C65 5.54 6.19 15.82; H66 6.47 6.73 15.85; H67 4.80 6.40 16.58; H68 5.55 5.20 15.38; Cl69 4.55 7.31 14.04", "the path's end": "Ni52 2.83 8.12 11.96; Ni54 5.66 8.16 11.97; Al57 4.25 5.95 12.10; Al59 7.18 6.06 12.32; C65 7.23 5.92 14.33; H66 7.32 6.91 14.78; H67 6.31 5.45 14.70; H68 8.07 5.30 14.64; Cl69 4.30 7.51 13.82"}, "run_times": ["search for the step's paths with the learned potential PET-MAD and D3(BJ) (69 atoms): 1,283 s on 16 vCPUs (Intel Xeon).", "starts for a second search with the learned potential PET-MAD and D3(BJ) (69 atoms): 137 s on 8 vCPUs (Intel Xeon).", "searches for saddles and their ends with a learned potential, and not DFT (69 atoms): 113 s on one shared H100.", "single points on a second search's paths with the learned potential PET-MAD and D3(BJ) (69 atoms): 51 s on 4 vCPUs (Intel Xeon).", "r²SCAN+rVV10 relaxation, with the learned potential PET-MAD choosing the steps, 11 runs (64 to 69 atoms): 91 to 342 s each on 16 vCPUs (AMD EPYC, AMD EPYC 9755, Intel Xeon).", "r²SCAN+rVV10 single point, with a search for lower electronic states, 18 runs (64 to 69 atoms): 315 to 1,086 s each on 16 vCPUs (AMD EPYC, AMD EPYC 9755, Intel Xeon, Intel Xeon 6975P-C, Intel Xeon Platinum 8375C).", "r²SCAN+rVV10 relaxation of a molecule in the DFT code, with the learned potential PET-MAD choosing the steps (5 atoms): 14 s on 8 vCPUs (AMD EPYC).", "r²SCAN+rVV10 single point of a molecule in the DFT code, with a search for lower electronic states (5 atoms): 18 s on 8 vCPUs (AMD EPYC).", "r²SCAN+rVV10 search for saddles and their ends in the DFT code, with the learned potential PET-MAD choosing the steps, 2 runs (69 atoms): 3,907 to 32,075 s each on 16 vCPUs (AMD EPYC, Intel Xeon).", "rev-vdW-DF2 single point, with a search for lower electronic states, 2 runs (64 to 69 atoms): 192 to 288 s each on 16 vCPUs (AMD EPYC 9755, Intel Xeon).", "RPBE single point, with a search for lower electronic states, 2 runs (64 to 69 atoms): 174 to 239 s each on 16 vCPUs (AMD EPYC 9755, Intel Xeon).", "rev-vdW-DF2 single point of a molecule in the DFT code, with a search for lower electronic states (5 atoms): 15 s on 8 vCPUs (AMD EPYC).", "RPBE single point of a molecule in the DFT code, with a search for lower electronic states (5 atoms): 9 s on 8 vCPUs (AMD EPYC).", "rev-vdW-DF2 single points on 3 structures in the DFT code, with a search for lower electronic states (69 atoms): 632 s on 16 vCPUs (AMD EPYC).", "RPBE single points on 3 structures in the DFT code, with a search for lower electronic states (69 atoms): 853 s on 16 vCPUs (AMD EPYC).", "r²SCAN+rVV10 force constants by finite differences in the DFT code, 4 runs (64 to 69 atoms): 486 to 3,882 s each on 16 vCPUs (AMD EPYC, Intel Xeon).", "r²SCAN+rVV10 force constants by finite differences in the DFT code (5 atoms): 63 s on 8 vCPUs (AMD EPYC)."]}